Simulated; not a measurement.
{"formula": "ThSiBr", "space_group": "P-3m1", "property": "band gap", "method": {"name": "HSE06, without phonons or spin–orbit coupling, but for the values that name the coupling", "program": "dft", "known_error": "In our tests HSE06 closed several narrow gaps, of up to 0.3 eV, and an optical one of 0.75 eV. A zero can also be false where the real crystal has a lower symmetry."}, "notes": ["The calculation keeps the crystal's symmetry, so it could miss a gap that needs orbitals or charges to order, or atoms to pair."], "structure": {"cell": {"a": 4.125, "c": 10.843}, "sites": [["Th", "2c", 0, 0, 0.1719], ["Si", "2d", "1/3", "2/3", 0.0004], ["Br", "2d", "1/3", "2/3", 0.3593]], "relaxed_in": "r²SCAN+rVV10", "starting_structure": "a calculated one from the Alexandria database"}, "values": {"band_gap_eV": 0.0, "band_gap_with_spin_orbit_eV": 0.0}, "ground_state": {"method": "r²SCAN+rVV10", "program": "dft", "energy_above_hull_meV_per_atom": 0, "band_gap_eV": 0.0, "band_gap_with_spin_orbit_eV": 0.0, "magnetic_order": "none"}, "notes_on_the_results": {"notes": ["When HSE06 is made self-consistent with spin–orbit coupling, there is still no gap."]}, "run_times": {"this_property": ["HSE06 single point with band energies (6 atoms, 144 k-points, bands at 4 k-points): 25 s on 16 vCPUs (Intel Xeon).", "r²SCAN+SOC single point with band energies (6 atoms, 192 k-points, with a search for the band edges over many further k-points): 14 s on 16 vCPUs (Intel Xeon).", "HSE06+SOC single point with band energies (6 atoms, 144 k-points, bands at 2 k-points): 4.0 min on 16 vCPUs (Intel Xeon).", "r²SCAN single point, 2 runs (6 atoms): 10 s (72 k-points) and 15 s (576 k-points) on 4 vCPUs (Intel Xeon).", "r²SCAN single point with band energies (6 atoms, 400 k-points, bands at 166 k-points): 22 s on 4 vCPUs (Intel Xeon).", "Together these used 78 vCPU-minutes."]}}